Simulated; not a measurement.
{"formula": "Ba8ZnIn2", "space_group": "C2/m", "property": "orbital make-up of the electronic states", "method": {"name": "r²SCAN, with Löwdin's projections of the states", "program": "our DFT code", "known_error": "In our tests on 61 crystals, our DFT code and VASP agreed within 0.05 eV on a centre and 1 point on a share nine times in ten, but another choice of orbitals often changes a share by 10 to 60% of itself, and typically moves a centre by 0.1 eV, or by 0.3 for an early metal's d and 0.7 for a metal's p."}, "notes": ["Our DFT code projects the states on free atoms' orbitals, made orthogonal by Löwdin's method, and our own script averages over energy, so counts and shares are approximate.", "The remaining notes are on the crystal's structure and ground state.", "r²SCAN can give a metal moments that are too large, or that the real one lacks, and can choose the wrong order."], "caution": "The crystal's structure or ground state is in some doubt; see the notes after the results.", "values": {"filled_shells": null, "shares_at_the_fermi_level_percent": null}, "structure": {"cell": {"a": 21.419, "b": 6.013, "c": 8.287, "beta": 108.2}, "sites": [["Ba", "4i", 0.0984, 0, 0.4311], ["Ba", "4i", 0.1606, 0, 0.9548], ["Ba", "4i", 0.2933, 0, 0.7021], ["Ba", "4i", 0.4718, 0, 0.2077], ["Zn", "2a", 0, 0, 0], ["In", "4i", 0.3163, 0, 0.2976]], "relaxed_in": "r²SCAN", "starting_structure": "a calculated one from the Alexandria database"}, "ground_state": {"method": "r²SCAN", "program": "our DFT code", "energy_above_hull_meV_per_atom": 13, "magnetic_order": "antiferromagnetic", "kind_of_order_is_decided_in_this_method": false}, "notes_on_the_results": {"notes": ["A run for this analysis departs from the ground state's: a moment differs by 0.21 μB. So one of the two isn't converged, or they are in different states. For that reason its figures, which follow, don't count as the crystal's values. Filled states per atom, of the shells that this analysis covers, with their centre, and in brackets their mean energies around the 10% and the 90% mark: Ba 5p, 6.0 electrons at −14.51 eV (−14.82 to −14.18); Zn 3d, 10.0 electrons at −7.07 eV (−7.11 to −7.04); In 5s, 1.7 electrons at −4.88 eV (−5.09 to −3.95); In 5p, 3.6 electrons at −0.80 eV (−2.53 to −0.25). Energies are from the Fermi level, and states are counted down to −17 eV. A shell may have gaps between its marks, and a little weight in a distant band can pull either one far out.", "A run for this analysis departs from the ground state's: a moment differs by 0.21 μB. So one of the two isn't converged, or they are in different states. For that reason its figures, which follow, don't count as the crystal's values. States at the Fermi level, per eV and per atom of each element: Ba 5d 0.552, Zn 3d 0.005, In 5s 0.017 and In 5p 0.521. So the states there are 67% Ba 5d, 1% In 5s, 16% In 5p and 17% in other orbitals. The d shell of Ba is wide enough to take in part of its neighbours' states, so its share can be too high. All the states, of both spins, per eV and atom: 0.599 at the Fermi level. Below it they average 0.945 over 0.3 eV and 0.994 over 1.5 eV, and above it 0.900 and 1.238. Within 1.5 eV of the Fermi level, and averaged over about 0.1 eV, that density is highest (1.66) at +1.35 eV. It is lowest (0.45) at −1.00 eV.", "The remaining notes are on the crystal's structure and ground state.", "The magnetic order is undecided, since the lowest states are too close to rank with confidence."]}, "run_times": {"this_property": ["Our DFT code, r²SCAN single point with density of states, 8 runs (22 atoms, 352-point k-mesh for the density of states, spin-polarised): from 12 min (90 k-points) to 23 min (189 k-points) on 16 vCPUs (AMD EPYC), summing to 2.4 h.", "Of these, the runs added for the analysis of the shells (methods run: r²SCAN) used 20 vCPU-hours.", "Of these, the runs added for the analysis of the Fermi level (methods run: r²SCAN) used 18 vCPU-hours.", "A calculation may also rest on runs that weren't added for it."]}}